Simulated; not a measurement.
{"formula": "Na2CdPdF6", "space_group": "P2_1/c", "property": "orbital make-up of the electronic states", "method": {"name": "r²SCAN, with Löwdin's projections of the states", "program": "our DFT code", "known_error": "In our tests on 61 crystals, our DFT code and VASP agreed within 0.05 eV on a centre and 1 point on a share nine times in ten, but another choice of orbitals often changes a share by 10 to 60% of itself, and typically moves a centre by 0.1 eV, or by 0.3 for an early metal's d and 0.7 for a metal's p."}, "notes": ["Our DFT code projects the states on free atoms' orbitals, made orthogonal by Löwdin's method, and our own script averages over energy, so counts and shares are approximate.", "A shell's centre is the mean energy of the middle 80% of its filled states, over all its element's atoms, and its marks are the means around their 10% and 90% points. Its count includes its share of the bonds, so a formally empty shell has one too.", "What a shell has below the lowest energy that is counted, as in the 2s bands of N, O and F, is left out, so its count can be short.", "In our tests against measurement (in arXiv:1505.05245 and arXiv:2007.11150), r²SCAN put the d states of Zn and Cd 1.6 to 3.2 eV too high.", "Energies are from the valence-band top, and states are counted down to −12 eV, or −17 for Cd 4d. A shell may have gaps between its marks, so its centre is a mean and needn't be a level. Weight in a distant band can pull a mark far out, and the centre too.", "The shares of the highest filled and the lowest empty state are means over any states that are degenerate with them. Those within 0.3 eV can differ, since a flatter band nearby can outweigh that state.", "The rest of the states lies in shells that aren't named, such as most elements' outer s, or in no orbital, as between the atoms. Most metals' empty p shells aren't projected on, so their neighbours' counts and shares take in part of that weight.", "The remaining notes are on the crystal's structure and ground state.", "In our tests on compounds of Rh, Ir, Pd, Pt or Au with oxygen or a halogen, the gap in r²SCAN was typically 30 to 50% narrower than HSE06's, which may itself be too wide."], "values": {"filled_shells": {"Cd 4d": {"electrons_per_atom": 9.9, "centre_eV": -6.53, "lower_mark_eV": -7.1, "upper_mark_eV": -4.0}, "Pd 4d": {"electrons_per_atom": 8.4, "centre_eV": -1.17, "lower_mark_eV": -5.3, "upper_mark_eV": -0.1}, "F 2p": {"electrons_per_atom": 5.7, "centre_eV": -3.62, "lower_mark_eV": -5.7, "upper_mark_eV": -1.8}}, "shares_within_0.3_eV_of_the_valence_band_top_percent": {"Pd 4d": 78, "F 2p": 13, "the rest": 8}, "shares_within_0.3_eV_of_the_conduction_band_bottom_percent": {"Pd 4d": 63, "F 2p": 31, "the rest": 6}, "shares_of_the_highest_filled_state_percent": {"Pd 4d": 77, "F 2p": 16, "the rest": 6}, "shares_of_the_lowest_empty_state_percent": {"Pd 4d": 62, "F 2p": 30, "Cd 4d": 1, "the rest": 8}}, "structure": {"cell": {"a": 5.242, "b": 5.599, "c": 10.892, "beta": 116.38}, "sites": [["Na", "4e", 0.2848, 0.0636, 0.7535], ["Cd", "2a", 0, 0, 0], ["Pd", "2d", 0.5, 0, 0.5], ["F", "4e", 0.0426, 0.091, 0.1958], ["F", "4e", 0.3308, 0.696, 0.0978], ["F", "4e", 0.4132, 0.2175, 0.0831]], "relaxed_in": "r²SCAN", "starting_structure": "a calculated one from the Alexandria database"}, "ground_state": {"method": "r²SCAN", "program": "our DFT code", "energy_above_hull_meV_per_atom": 66, "magnetic_order": "none"}, "run_times": {"this_property": ["Our DFT code, r²SCAN single point with density of states (20 atoms, 75 k-points, 660-point k-mesh for the density of states): 55 s on 16 vCPUs (Intel Xeon)."]}}